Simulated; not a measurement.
{"formula": "Ba2GeO4", "space_group": "Pna2_1", "property": "band gap", "method": {"name": "HSE06, without phonons or spin–orbit coupling, but for the values that name the coupling", "program": "dft", "known_error": "In our tests on crystals other than halides to which it gave 4 to 6 eV, HSE06 missed 14 measured band gaps by 0.4 eV on average, nearly always too narrow, and 28 edges of absorption by as much, either way."}, "values": {"band_gap_eV": 5.83, "gap_type": "direct", "valence_top_at": "Γ", "conduction_bottom_at": "Γ", "least_direct_gap_eV": 5.83, "band_gap_with_spin_orbit_eV": 5.83}, "structure": {"cell": {"a": 15.185, "b": 6.017, "c": 10.447}, "sites": [["Ba", "4a", 0.046, 0.2349, 0], ["Ba", "4a", 0.1251, 0.7341, 0.226], ["Ba", "4a", 0.1252, 0.2274, 0.6211], ["Ba", "4a", 0.2044, 0.7304, 0.8414], ["Ge", "4a", 0.0149, 0.2604, 0.343], ["Ge", "4a", 0.2351, 0.7396, 0.5062], ["O", "4a", 0.0149, 0.9773, 0.7562], ["O", "4a", 0.0319, 0.4995, 0.7736], ["O", "4a", 0.0356, 0.7666, 0.9957], ["O", "4a", 0.1215, 0.7827, 0.4935], ["O", "4a", 0.129, 0.2927, 0.354], ["O", "4a", 0.2134, 0.1891, 0.8563], ["O", "4a", 0.2169, 0.4891, 0.0619], ["O", "4a", 0.2375, 0.0217, 0.1106]], "relaxed_in": "r²SCAN", "starting_structure": "a calculated one from the Materials Project"}, "ground_state": {"method": "r²SCAN", "program": "dft", "energy_above_hull_meV_per_atom": 0, "band_gap_eV": 4.88, "magnetic_order": "none"}, "notes_on_the_results": {"notes": ["Spin–orbit coupling doesn't change the gap in r²SCAN on this structure, and so is taken not to change HSE06's."]}, "run_times": {"this_property": ["HSE06 single point with band energies (56 atoms, 6 k-points, bands at 6 k-points): 1.8 min on 32 vCPUs (AMD EPYC).", "r²SCAN+SOC single point with band energies (56 atoms, 12 k-points, with a search for the band edges over many further k-points): 23 min on 16 vCPUs (Intel Xeon).", "Together these used 7.2 vCPU-hours.", "Of these, the runs added for a study of the band edges with spin–orbit coupling (methods run: r²SCAN+SOC) used 6.2 vCPU-hours.", "A calculation may also rest on runs that weren't added for it."]}}